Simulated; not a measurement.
{"formula": "CdInCl3", "space_group": "Pnma", "property": "relaxed structure and formation energy", "method": {"name": "r²SCAN+rVV10", "program": "dft"}, "notes": ["A learned potential took the relaxation's first steps, and DFT finished it. No distortion of lower symmetry was looked for, except any that an order of spins or orbitals brings, so the crystal may be unstable against one.", "The hull is built from a list of measured and predicted phases of these elements, in the same method. Most of those were relaxed by a learned potential and then loosely by DFT, which in a few left the potential's cell as it was.", "A label such as Cl1 counts that element's sites, in the structure's order.", "The formation energy is relative to hcp Cd, fcc In and Cl₂ molecules.", "Our list of phases has no other structure of this formula, so none was compared.", "The gap of a halide in r²SCAN+rVV10 is typically 25 to 35% too narrow, by our tests."], "structure": {"cell": {"a": 8.95, "b": 3.906, "c": 14.715}, "sites": [["Cd", "4c", 0.1681, 0.25, 0.0558], ["In", "4c", 0.4478, 0.25, 0.8222], ["Cl", "4c", 0.0229, 0.25, 0.8967], ["Cl", "4c", 0.1653, 0.25, 0.4957], ["Cl", "4c", 0.2895, 0.25, 0.2128]], "relaxed_in": "r²SCAN+rVV10", "before_relaxation": {"source": "a calculated one from the Open Quantum Materials Database", "space_group": "Pnma", "cell": {"a": 9.292, "b": 3.988, "c": 14.82}, "sites": [["Cd", "4c", 0.1699, 0.25, 0.0513], ["In", "4c", 0.4695, 0.25, 0.8214], ["Cl", "4c", 0.0163, 0.25, 0.8983], ["Cl", "4c", 0.1674, 0.25, 0.4924], ["Cl", "4c", 0.2834, 0.25, 0.2096]]}}, "values": {"formation_energy_eV_per_atom": -1.271, "energy_above_hull_meV_per_atom": 0, "cohesive_energy_eV_per_atom": 2.85, "band_gap_eV": 2.45, "gap_is_direct": false, "least_direct_gap_eV": 2.62, "density_g_per_cm3": 4.31, "volume_Å3_per_atom": 25.72, "magnetic_order": "none", "dimensions_of_bonding": 3, "is_polar": false, "nearest_neighbours_Å": {"Cd–Cl": 2.55, "In–Cl": 3.1}, "neighbours": {"Cd": "6 Cl at 2.55 to 2.69 Å [CdCl₆ octahedron, angles 85 to 97°]", "In": "8 Cl at 3.10 to 3.37 Å [1 more Cl at 3.96 Å]", "Cl1": "3 Cd (1 at 2.68 and 2 at 2.69 Å) and 1 In at 3.29 Å", "Cl2": "2 Cd at 2.61 Å (97° apart) and 3 In (1 at 3.31 and 2 at 3.37 Å)", "Cl3": "1 Cd at 2.55 Å and 4 In (2 at 3.10 and 2 at 3.30 Å)"}, "shortest_distances_of_other_pairs_Å": {"Cd–Cd": 3.91, "In–In": 3.91}, "lowest_mixture_of_other_formulas": [{"formula": "CdCl2", "space_group": "R-3m", "share_of_atoms": 0.6, "formation_energy_eV_per_atom": -1.429, "structure_is_from": "the Materials Project"}, {"formula": "In7Cl9", "space_group": "Pa-3", "share_of_atoms": 0.356, "formation_energy_eV_per_atom": -1.137, "structure_is_from": "the Materials Project"}, {"formula": "In", "share_of_atoms": 0.044}], "energy_above_that_mixture_meV_per_atom": -9}, "notes_on_the_results": {"notes": ["Through its 6 Cl, Cd shares edges with 4 Cd and 5 In, and corners with 3 In. Through its 8 Cl, In shares faces with 2 In, edges with 5 Cd and 4 In, and corners with 3 Cd and 4 In.", "No moments survive from a start with parallel spins.", "The band gap is indirect, from Γ to a point near k = (0, 0.48, 0). The least direct gap lies at a point near k = (0.01, 0.49, 0.03). Here k is in the reciprocal axes of the conventional cell."], "on_the_method": {"known_error": "On compounds with a large volume per atom in our tests, it missed measured formation enthalpies by 0.06 eV per atom and volumes by 1.7% on average. Its competing phases and elements may have used any of our builds. Put on one zero, their energies agreed within 0.13 meV per atom in nine of ten, but about one magnetic run in fifty ended in another state."}}, "run_times": {"relaxation_and_ground_state": ["The learned potential PET-MAD, first guess at the structure, which DFT may not use (20 atoms): 10 s on 4 vCPUs (AMD EPYC).", "r²SCAN+rVV10 single point (20 atoms, 20 k-points, spin-polarised): 38 s on 4 vCPUs (Intel Xeon).", "r²SCAN+rVV10 relaxation, 2 runs (20 atoms): 19 s (20 k-points, 8 steps) and 24 s (84 k-points, 2 steps) on 16 vCPUs (Intel Xeon).", "r²SCAN+rVV10 single point with band energies, 3 runs (20 atoms, 20 k-points): from 13 s (bands at 20 k-points) to 18 s (bands at 27 k-points) on 16 vCPUs (Intel Xeon), summing to 49 s.", "r²SCAN+rVV10 single point with band energies, 2 runs (20 atoms, 20 k-points): 23 s (bands at 5 k-points) and 39 s (bands at 7 k-points) on 4 vCPUs (Intel Xeon).", "Together these used 32 vCPU-minutes."]}}